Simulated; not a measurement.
{"formula": "Sn3O4", "space_group": "P2_1/c", "property": "core-level binding energy in X-ray photoemission", "of": {"line": "O 1s"}, "method": {"name": "HSE06 without the valence electrons' spin–orbit coupling, with a core electron taken out of one atom in a supercell of 56 atoms, and the valence electrons relaxed (ΔSCF)", "program": "dft", "known_error": "In our tests without moments, this calculation in HSE06 missed 25 measured lines of B to Ti by 0.45 eV on average, mostly on the low side."}, "notes": ["The hole leaves the supercell charged. The DFT code adds 0.38 eV for its periodic images, with the electrons' permittivity of 5.2 to 5.8 that it gives in r²SCAN.", "Counted from the valence band's top, an energy tells as much of that top as of the atom's charge, and a spectrum that is counted from the Fermi level would lie higher.", "The sites of O are numbered as the structure lists them, and a value without a site is the mean over its atoms.", "The energies are the calculation's own, with no measured line to set their scale. In the supercell, the DFT code's search for a lower state of the electrons was off. Satellites, vibrations and surfaces are left out.", "The remaining notes are on the crystal's structure and ground state.", "The gap in r²SCAN+rVV10 is typically 20 to 30% too narrow, by our tests."], "structure": {"cell": {"a": 8.142, "b": 4.843, "c": 5.751, "beta": 94.85}, "sites": [["Sn", "2a", 0, 0, 0], ["Sn", "4e", 0.3263, 0.0018, 0.7091], ["O", "4e", 0.0966, 0.1976, 0.7246], ["O", "4e", 0.2313, 0.6803, 0.5027]], "relaxed_in": "r²SCAN+rVV10", "starting_structure": "a calculated one from the Materials Cloud three-dimensional crystals database, as copied in the data set Massive Atomic Diversity"}, "values": {"binding_energy_from_the_valence_band_top_eV": 528.27, "binding_energy_from_the_valence_band_top_by_site_eV": {"O1": 528.25, "O2": 528.28}, "counted_from": "the valence band's top"}, "ground_state": {"method": "r²SCAN+rVV10", "program": "dft", "energy_above_hull_meV_per_atom": 25, "magnetic_order": "none"}, "notes_on_the_results": {"notes": ["The same calculation in plain r²SCAN gives a mean of 529.26 eV. Part of that difference is the core's own, and alike in all of the element's crystals."]}, "run_times": {"this_property": ["HSE06 single point (14 atoms, 36 k-points): 37 s on 16 vCPUs (AMD EPYC).", "r²SCAN DFPT permittivity and Born charges with their ground state (14 atoms, 80 k-points, 384-point k-mesh for the field's response in a reduced basis): 6.2 min on 16 vCPUs (Intel Xeon).", "pydefect, image-charge correction: 3 s on 4 vCPUs (AMD EPYC).", "HSE06 ΔSCF core-level binding energy from a ground state and a spin-polarised core-hole run, 2 runs (56 atoms, 9 k-points): 14 to 22 min each on 32 vCPUs.", "r²SCAN+rVV10 single point (14 atoms, 36 k-points): 19 s on 4 vCPUs (AMD EPYC).", "r²SCAN single point (14 atoms, 36 k-points): 10 s on 4 vCPUs (AMD EPYC).", "r²SCAN ΔSCF core-level binding energy from a ground state and a spin-polarised core-hole run, 2 runs (56 atoms, 9 k-points): 51 to 53 s each on 16 vCPUs (AMD EPYC).", "Together these used 22 vCPU-hours."]}}